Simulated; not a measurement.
{"formula": "Si3N4", "space_group": "P6_3/m", "property": "point defect", "of": {"defect": "Na on Si's site"}, "method": {"name": "DD-RSH-CAM supercell at one k-point, with the atoms relaxed from where r²SCAN left them after a search in PBEsol, and corrected for its size, with r²SCAN's changes of energy in a larger supercell of 168 atoms", "program": "VASP 6.6.1, with our DFT code for the band gap and the permittivities, and pydefect 0.10.1 for the correction", "known_error": "This sort of defect wasn't checked systematically, but donors' levels deeper than 0.1 eV were 0.4 eV from measured ones on average, and anion vacancies' 0.2 eV; those tests had no larger supercell and no relaxation in the hybrid. This method failed a later check on impurities of many sorts, though it would have passed without the cases in Ge. It missed 6 of 24 measured levels, and we allowed at most a fifth. With each missed one put at a band edge, it was off by 19% of the gap on average, and a guess of mid-gap by 28%. That leaves out 82 more, which it hadn't settled or hadn't been run for. Of the 17 in hosts other than Ge it missed 3, and was off by 14%, against that guess's 25%."}, "notes": ["VASP then relaxed the perfect cell and eight of the defect's structures in DD-RSH-CAM, on the same lattice. The perfect cell's atoms moved by up to 0.01 Å, which gained 0.00 eV, and the defect's structures were given the same moves beforehand. The valence-band top is the perfect cell's highest level, moved by r²SCAN's step from its k-point to the true top. The gap of 6.92 eV is DD-RSH-CAM's by our DFT code on r²SCAN's structure, plus the 0.01 eV by which relaxing widened it at the cell's k-point. DD-RSH-CAM's share of exact exchange falls from 100% at short range to 25% at long range, which is the inverse of the crystal's electronic permittivity, and is half way between at 0.3 Å.", "The remaining notes are on the crystal's structure and ground state.", "The gap in r²SCAN is typically 20 to 30% too narrow, by our tests."], "caution": "Some of these results are doubtful; see the notes after them.", "structure": {"cell": {"a": 7.606, "c": 2.906}, "sites": [["Si", "6h", 0.1755, 0.4061, 0.25], ["N", "2c", "1/3", "2/3", 0.25], ["N", "6h", 0.3303, 0.2991, 0.25]], "relaxed_in": "r²SCAN", "starting_structure": "a measured one from the Crystallography Open Database"}, "values": {"host_band_gap_eV": 6.92, "stable_charges": null, "transition_levels": [{"charges": "+3/0", "above_valence_band_eV": null, "below_conduction_band_eV": null}, {"charges": "0/-1", "above_valence_band_eV": 1.81, "below_conduction_band_eV": 5.1}, {"charges": "-1/-2", "above_valence_band_eV": 2.57, "below_conduction_band_eV": 4.35}, {"charges": "-2/-3", "above_valence_band_eV": 3.07, "below_conduction_band_eV": 3.84}], "capture_of_a_carrier": {"charge_before": -2, "captures": "electron", "zero_phonon_line_eV": 3.84, "relaxation_energy_eV": 1.49, "mean_phonon_energy_meV": null, "huang_rhys_factor": null, "classical_barrier_to_nonradiative_capture_eV": null, "emission_peak_if_radiative_eV": 2.36, "emission_width_at_300_K_eV": 0.85}}, "ground_state": {"method": "r²SCAN", "program": "our DFT code", "energy_above_hull_meV_per_atom": 0, "magnetic_order": "none"}, "notes_on_the_results": {"notes": ["Charges from +3 to −3 were calculated, in a supercell of 84 atoms whose images lie 9.6 Å apart. There, at one mean-value k-point, away from Γ, VASP relaxed 47 defect structures with PBEsol, and then, with r²SCAN, the best at each charge that the defect held. A relaxation stops, often at its first step in the second functional, once it is predicted to gain under 4 meV more in the first or 8 meV in the second, and that gain is counted. One that runs out of steps may have up to 50 meV left. The size correction (after Kumagai and Oba) uses a static permittivity of 7.7.", "The study in r²SCAN has these doubts. The closed shell at a charge of +1 came out unstable beside a stable open one, from whose structure it wasn't started. So a lower form or spin of it may have been missed, and its energy and levels aren't settled. By this method a hole also traps itself in the perfect crystal, by 0.16 eV, so no more than the rest of its depth binds it to the defect. The hybrid started only from its structures, so a level beside a charge of +1 isn't settled here either.", "With r²SCAN, VASP also relaxed the states that are stable or nearly so in a larger supercell, of 168 atoms whose images lie 13.2 Å apart, and corrected them likewise. That changed their energies by +0.27 eV at +3, +0.05 eV at +2, +0.13 eV at +1, +0.03 eV at 0, −0.03 eV at −1, 0.00 eV at −2 and −0.03 eV at −3. DD-RSH-CAM wasn't run in that cell, and its energies at those charges are given the same changes.", "As the Fermi level rises through the gap, the defect's charge seems to go from +3 to 0, then −1, then −2, then −3. (+3/0) isn't settled, and came out 1.43 eV above the valence-band top and 5.49 eV below the conduction-band bottom. It takes more than one electron at once (negative U), and there the charge +2 lies 0.78 eV higher and +1 lies 1.04 eV higher. (0/−1) lies 1.81 eV above the valence-band top and 5.10 eV below the conduction-band bottom. (−1/−2) lies 2.57 eV above the valence-band top and 4.35 eV below the conduction-band bottom. (−2/−3) lies 3.07 eV above the valence-band top and 3.84 eV below the conduction-band bottom.", "Counting from the valence-band top, the study from r²SCAN's energies, in HSE06's gap of 5.8 eV, has (+3/0) at 0.73 eV; (0/−1) at 1.27 eV; (−1/−2) unsettled at 1.85 eV; (−2/−3) at 2.61 eV. That puts (+3/0) 5.04 eV, (0/−1) 4.50 eV and (−2/−3) 3.16 eV below HSE06's conduction-band bottom. That study's energy at a charge of −2 isn't plain r²SCAN's, whose self-interaction tends to spread a carrier. The trapped hole's energy is taken from its orbital, as calculated in the same structure without that carrier. Not all of that study's levels are settled.", "At a charge of −3, it has 4 N at 2.06 to 2.09 Å, where Si had 4 N at 1.73 Å. At a charge of −2, with one unpaired electron and 78% of the atoms' spin on one N, it has 4 N at 2.19 to 2.36 Å, where Si had 4 N at 1.73 Å (of which 1 N is now 3.95 Å away), and lies 2.0 Å off the site. At a charge of −1, with two unpaired electrons and 79% of the atoms' spin on two N, it has 4 N at 2.21 to 2.43 Å, where Si had 4 N at 1.73 Å (of which 1 N is now 4.00 Å away), and lies 2.1 Å off the site. At a charge of 0, with three unpaired electrons and 78% of the atoms' spin on three N, it has 6 N at 2.38 to 2.88 Å and 1 Si at 2.87 Å, where Si had 4 N at 1.73 Å and 1 Si at 3.05 Å (of which 1 N is now 4.06 Å away), and lies 2.2 Å off the site. At a charge of +3, it has 6 N at 2.30 to 2.64 Å and 1 Si at 2.80 Å, where Si had 4 N at 1.73 Å, and lies 2.6 Å off the site, and one N atom has moved 1.9 Å towards the defect's site, and two N have formed a bond of 1.33 Å.", "The defect's own relaxation in DD-RSH-CAM gained 0.17 eV at +3, 0.07 eV at +2, 0.10 eV at +1, 0.08 eV at 0, 0.26 eV at −1, 0.05 eV at −2 and 0.01 eV at −3. With self-interaction taken out, the study in r²SCAN traps a hole 2.61 eV from the valence-band top, at a charge of −2. Methods can differ by half an eV or more on such a carrier, even on one structure.", "At a charge of −2 the defect can capture an electron from the conduction-band bottom, which frees 3.84 eV. The atoms then rearrange, by 9.4 amu^½ Å in mass-weighted distance, and give 1.49 eV to phonons, so the emission peaks at 2.36 eV. Of that relaxation, 0.33 eV is the correction for the cell's size, mostly for the ions' polarisation beyond it. The motion and its forces are only those within the cell. An atom moves by 1.5 Å or more, so that distance is too long if a like site lies nearer. By the forces that set off that motion, the phonons' mean energy is 79 meV, and so the Huang–Rhys factor is 19. That makes the band 0.81 eV wide at half its height in the cold, and 0.85 eV at 300 K. The two states' parabolas cross 0.94 eV up, which is the classical barrier to capture without light. Any error in DD-RSH-CAM's gap passes into these energies. One pair of parabolas doesn't describe so long a move, so the phonons' energy, the Huang–Rhys factor and the barrier can't be trusted. This hybrid's light wasn't checked against measurement.", "Each charge's spin was chosen at a k-point that splits degenerate levels, and in PBEsol unless another came close there, so a higher one may be the true one. At a charge of −2, −1, 0 and +3 it has moved so far that it is really an interstitial beside a vacancy. This Na has no valence electron left to give once the defect's charge is −3, so at +3 the further holes are on the host's atoms. Only the nearest neighbours are listed, so longer bonds may be left out.", "This defect has no settled list of stable charges in r²SCAN, HSE06 or DD-RSH-CAM, so the functionals aren't compared on those, or on whether it has donor or acceptor levels. Of the levels that can be compared, (0/−1) differs most: r²SCAN, HSE06 and DD-RSH-CAM put it 22%, 18% and 26% of the way up their gaps, and differ by 8% of the gap. Levels that aren't settled in r²SCAN, HSE06 or DD-RSH-CAM are left out of this comparison, and the functionals may differ more on those. These results aren't independent: each hybrid starts from r²SCAN's structures and spins and tries no other charge, and r²SCAN takes HSE06's band edges.", "Across a series of dopants on Si's site in this crystal, r²SCAN, HSE06 and DD-RSH-CAM mostly agree on the trend of the levels that all three give as values. Among 17 dopants, 121 pairs of those levels have the same charges and lie at least 5% of the gap apart in some functional, and all three put 120 of these pairs in the same order. That leaves out any level that one of them doesn't settle, on which they may agree less. On whether a dopant can turn positive, negative, both or neither anywhere in the gap, they agree for 11 of the 12 whose stable charges all three give."]}, "run_times": {"this_property": ["Our DFT code, r²SCAN DFPT permittivity and Born charges with their ground state (14 atoms, 72 k-points, further k-points of its own for the field's response): 6 s on 16 vCPUs (Intel Xeon).", "Our DFT code, RPA@r²SCAN dielectric matrix at one q-point with its ground state (14 atoms, 3 k-points, 1,307 empty bands, 150 eV screening cutoff): 10 s on 16 vCPUs (AMD EPYC).", "Our DFT code, DD-RSH-CAM single point (14 atoms, 63 k-points): 14 s on 16 vCPUs (AMD EPYC).", "Our DFT code, DD-RSH-CAM's screened stand-in single point with band energies (14 atoms, 63 k-points, bands at 6 k-points): 41 s on 16 vCPUs (AMD EPYC).", "Our DFT code, r²SCAN single point (14 atoms, 72 k-points): 5 s on 4 vCPUs (AMD EPYC).", "Our DFT code, HSE06 single point with band energies (14 atoms, 63 k-points, bands at 6 k-points): 34 s on 16 vCPUs (AMD EPYC).", "Our DFT code, r²SCAN single point with band energies (14 atoms, 160 k-points, bands at 4 k-points): 6 s on 4 vCPUs (AMD EPYC).", "Our DFT code, r²SCAN DFPT Γ-point phonons, permittivity and Born charges with their ground state (14 atoms, 72 k-points, further k-points of its own for the field's response): 18 s on 16 vCPUs (AMD EPYC).", "pydefect, finite-size charge corrections, 72 runs: 2 to 4 s each on 4 vCPUs, summing to 3.2 min.", "Its runs, timed or not, include those on the perfect crystal, and the semilocal search for the defect's structures."]}}